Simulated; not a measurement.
{"material": "amorphous As₂₃Te₇₇", "family": "selector and phase-change alloys", "design": {"base": "Te", "second": "As", "second_percent": 23, "third": null, "third_percent": 0, "fourth": null, "fourth_percent": 0}, "nominal_atomic_percent": {"As": 23.0, "Te": 77.0}, "method": "One cell of this glass, which learned potentials quenched from the melt and DFT then relaxed. One cell's values scatter about the glass's. The melts were cooled under a load, which was chosen to bring six trial glasses near their measured densities. So fast a quench leaves more disorder than a real glass has, and the composition may really crystallise or unmix. VASP then calculated the cells in r²SCAN+rVV10 at one k-point, without spin. A cell counts as relaxed if no force is over 0.15 eV/Å. A learned potential proposes how the ions follow a strain or a field, and directions in which it slides are pinned. That can leave one cell's modulus a fifth too high. The moduli are Voigt's averages, an upper bound. Neighbours are counted within 0.4 Å of the sum of their covalent radii but not across four-membered rings, and their means are over the atoms. The mean bond length averages each kind of bond's median. The formation energy is from the elements' crystals and molecules, whose runs had their own cutoff and k-meshes, with no correction. The electrons' responses are plain r²SCAN's. The spectrum is of independent electrons on a finer mesh, with the empty bands raised by HSE06's shift. Tauc's line is fitted where α is 100,000 to 400,000 per cm. The index is at 1550 nm, from that spectrum alone. The index leaves out the defects' absorption, below the Tauc gap or under 0.25 eV in r²SCAN. A nearly gapless cell's index can be a fifth from the others'.", "check_against_measurements": {"summary": "Against measurements on chalcogenide films and glasses, this method's mean error, and its root-mean-square error in a change, were: density 3% low and 4% (32 cases, and 1 with no value); Young's modulus 14% low and 20% (32 cases); index 7% high and 11% (18 cases); dielectric constant κ 4% high and 24% (8 cases, and 2 with no value); Tauc gap 22% low and 29% (27 cases). Over amorphous materials of all sorts, they were 1% high and 2% for 50 bond lengths, and 1% high and 13% for 53 coordination numbers. Between like materials the Tauc gap did no better than predicting no change. There were too few cases to judge dielectric constant κ. No formation energy or thermal conductivity was compared.", "properties": {"density": {"bar": "met", "least_change_taken_as_resolved": "10%"}, "Young's modulus": {"bar": "missed, with an error in a change of 20%, against a bar of 13% and 44% for predicting no change", "least_change_taken_as_resolved": "22%"}, "refractive index": {"bar": "missed, with an error in a change of 11%, against a bar of 3.5% and 22% for predicting no change", "least_change_taken_as_resolved": "13%"}, "mean bond length": {"bar": "missed, with an error in a change of 2.7% among films, against a bar of 2% and 22% for predicting no change", "least_change_taken_as_resolved": "4%"}, "mean coordination number": {"bar": "missed, with an error in a change of 13% (15% among films), against a bar of 10% and 69% for predicting no change", "least_change_taken_as_resolved": "17%"}}, "failed": {"Tauc gap, between like materials": "an error in a change of 29%, against a bar of 9% and 24% for predicting no change"}}, "atoms_in_the_cell": {"As": 24, "Te": 79}, "density_g_per_cm3": 5.526, "youngs_modulus_gpa": 19.633, "mean_coordination": 2.35, "mean_bond_length_angstrom": 2.736, "formation_energy_ev_per_atom": 0.116, "bulk_modulus_gpa": 16.122, "shear_modulus_gpa": 7.568, "failures": [], "structure_from_the_learned_potential": {"cubic_cell_side_angstrom": 15.048, "positions_angstrom": {"As": [[7.681, 3.648, 6.862], [10.663, 1.257, 13.58], [2.341, 13.855, 3.773], [1.597, 0.748, 0.613], [9.246, 4.999, 10.706], [14.752, 7.471, 1.337], [6.021, 14.325, 3.715], [3.453, 6.979, 13.753], [12.823, 13.415, 0.022], [3.062, 5.829, 0.848], [6.575, 5.703, 7.679], [2.664, 5.324, 12.123], [1.314, 7.767, 7.352], [13.018, 0.031, 6.99], [8.06, 4.21, 4.487], [6.145, 7.362, 13.723], [11.071, 12.301, 11.03], [8.681, 4.852, 13.141], [14.718, 9.613, 7.56], [13.704, 2.776, 9.124], [0.293, 4.086, 7.875], [14.923, 0.579, 8.817], [11.339, 3.436, 3.378], [4.278, 13.488, 2.232]], "Te": [[10.209, 13.546, 14.528], [9.66, 11.22, 12.991], [11.191, 1.978, 6.929], [8.097, 13.695, 2.214], [13.726, 9.813, 0.657], [11.786, 7.311, 7.755], [13.82, 14.736, 4.511], [2.642, 13.171, 10.537], [10.413, 5.214, 5.127], [4.462, 5.388, 4.29], [1.56, 8.736, 13.854], [3.671, 8.58, 5.468], [11.548, 9.982, 9.788], [1.714, 12.742, 13.454], [13.514, 12.353, 12.112], [12.889, 9.046, 5.801], [6.127, 4.504, 9.989], [8.642, 10.338, 8.529], [5.224, 4.433, 0.506], [5.622, 0.276, 9.562], [1.46, 1.08, 11.222], [13.751, 2.335, 0.7], [10.999, 1.081, 11.016], [12.002, 12.84, 7.808], [3.431, 14.218, 6.325], [3.835, 10.734, 3.664], [9.736, 4.133, 1.398], [13.665, 15.038, 13.18], [11.2, 4.242, 13.802], [4.39, 10.898, 8.938], [12.871, 6.548, 2.953], [14.704, 6.411, 8.96], [1.285, 4.207, 14.815], [13.993, 3.69, 5.638], [12.617, 12.288, 3.74], [4.881, 14.805, 12.234], [6.907, 10.946, 0.998], [13.914, 9.241, 11.202], [4.413, 3.411, 12.763], [4.302, 0.435, 0.544], [10.825, 10.047, 1.998], [1.191, 4.55, 4.158], [7.729, 13.353, 9.782], [0.635, 7.201, 4.705], [3.554, 2.62, 9.971], [5.822, 12.22, 5.297], [14.363, 6.275, 14.04], [0.305, 12.328, 9.178], [9.935, 1.395, 4.485], [8.104, 1.368, 1.409], [7.936, 14.163, 6.779], [14.624, 3.203, 11.531], [8.615, 2.38, 10.402], [6.987, 12.941, 12.609], [10.621, 7.234, 1.506], [1.545, 1.297, 3.176], [9.2, 8.064, 6.914], [12.389, 8.474, 13.401], [8.859, 7.412, 13.811], [5.99, 9.579, 12.275], [14.809, 10.611, 3.484], [0.823, 13.33, 1.144], [5.652, 2.023, 6.48], [1.633, 1.259, 6.962], [3.492, 10.772, 14.414], [3.971, 5.491, 7.158], [5.786, 9.191, 7.184], [12.188, 0.337, 1.7], [1.047, 11.605, 6.563], [2.437, 9.193, 9.909], [8.03, 1.616, 13.594], [5.482, 8.49, 0.98], [8.458, 8.871, 11.05], [11.843, 5.195, 11.052], [9.997, 12.496, 5.917], [8.329, 10.307, 3.293], [5.209, 2.702, 3.816], [4.113, 6.766, 10.186], [6.986, 6.605, 4.236]]}}, "structure_relaxed_by_dft": {"cubic_cell_side_angstrom": 15.283, "positions_angstrom": {"As": [[7.661, 3.836, 6.974], [10.7, 1.328, 13.826], [2.444, 13.952, 4.035], [1.783, 0.668, 0.854], [9.257, 4.934, 10.712], [14.927, 7.583, 1.567], [6.103, 14.531, 3.802], [3.376, 6.809, 13.963], [13.347, 13.985, 0.069], [3.415, 6.142, 1.094], [6.65, 5.968, 7.873], [2.159, 4.708, 13.371], [1.243, 7.637, 7.308], [13.318, 0.094, 6.947], [8.058, 4.324, 4.559], [6.358, 7.628, 13.661], [11.493, 12.398, 11.292], [8.708, 4.93, 13.138], [14.889, 9.488, 7.758], [13.981, 2.492, 9.067], [0.212, 3.895, 7.685], [0.32, 0.55, 9.112], [11.424, 3.625, 3.177], [4.334, 13.581, 2.398]], "Te": [[10.63, 13.839, 14.898], [9.949, 11.568, 13.294], [11.512, 2.035, 6.58], [8.162, 13.91, 2.239], [14.031, 9.982, 0.919], [11.697, 7.401, 7.857], [14.101, 14.794, 4.523], [2.369, 13.175, 10.515], [10.508, 5.188, 5.132], [4.506, 5.795, 4.587], [1.587, 8.701, 14.24], [3.834, 8.866, 5.736], [11.838, 10.024, 10.053], [1.784, 12.842, 13.644], [13.864, 12.239, 12.477], [12.986, 9.082, 6.019], [6.531, 4.924, 10.307], [8.887, 10.688, 8.762], [5.422, 4.533, 0.753], [5.5, 0.269, 9.727], [1.519, 1.284, 11.469], [14.036, 2.551, 14.507], [11.007, 0.955, 11.258], [11.982, 13.312, 7.8], [3.589, 14.433, 6.439], [4.176, 10.771, 3.691], [9.672, 4.337, 1.357], [13.992, 15.095, 13.032], [11.22, 4.228, 13.845], [4.215, 11.304, 9.065], [12.95, 6.793, 3.162], [14.787, 6.221, 8.729], [1.382, 4.367, 0.602], [14.261, 3.522, 5.397], [12.588, 12.566, 3.693], [4.825, 14.72, 12.329], [6.959, 11.201, 0.821], [14.07, 9.004, 11.434], [4.444, 3.378, 13.351], [4.389, 0.332, 0.697], [10.905, 10.221, 1.97], [1.388, 4.662, 4.29], [7.71, 13.635, 9.795], [0.698, 7.301, 4.716], [3.673, 2.729, 10.413], [6.022, 12.456, 5.454], [14.331, 6.394, 14.568], [15.166, 12.301, 9.474], [10.349, 1.348, 4.123], [8.25, 1.405, 1.429], [7.859, 14.512, 6.952], [14.666, 3.454, 11.416], [8.722, 2.332, 10.477], [7.002, 13.091, 12.718], [10.757, 7.322, 1.571], [1.775, 1.154, 3.439], [9.191, 8.366, 7.109], [12.601, 8.447, 13.74], [8.983, 7.457, 13.891], [6.159, 9.779, 12.091], [14.786, 10.838, 3.589], [1.03, 13.428, 1.08], [5.601, 2.308, 6.459], [2.146, 1.43, 7.416], [3.539, 10.754, 14.455], [3.987, 5.633, 7.815], [5.923, 9.528, 7.447], [13.299, 1.011, 1.428], [0.76, 11.62, 6.841], [2.453, 9.339, 10.065], [8.067, 1.459, 13.922], [5.688, 8.647, 0.703], [8.839, 9.194, 11.207], [12.18, 5.033, 11.226], [10.045, 13.05, 5.884], [8.414, 10.57, 3.087], [5.241, 3.176, 3.732], [4.135, 7.202, 10.283], [7.127, 6.774, 4.354]]}}, "run_times": ["melt and quench on a learned NEP in LAMMPS, and an anneal on PET-MAD-S 1.6, 6 runs (97 to 103 atoms): 980 to 1,269 s each on 4 vCPUs (AMD EPYC).", "r²SCAN+rVV10 relaxation in VASP, 6 runs (97 to 103 atoms): 1,081 to 2,212 s each on 16 vCPUs (AMD EPYC, Intel Xeon).", "a step, with no result, 4 runs: 95 to 161 s each on 16 vCPUs (AMD EPYC).", "r²SCAN+rVV10 elastic constants in VASP, 5 runs (97 to 103 atoms): 739 to 1,984 s each on 16 vCPUs (AMD EPYC, Intel Xeon).", "HSE06 levels in VASP, 4 runs (97 to 103 atoms): 215 to 327 s each on 16 vCPUs (AMD EPYC, Intel Xeon).", "r²SCAN optical spectrum in VASP, 4 runs (97 to 103 atoms): 570 to 835 s each on 16 vCPUs (AMD EPYC).", "r²SCAN+rVV10 elastic constants in VASP, with no result: 255 s on 16 vCPUs (AMD EPYC)."]}